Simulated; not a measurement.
{"formula": "MnSiO3", "space_group": "C2/c", "property": "relaxed structure and ground state", "method": {"name": "LDA", "program": "dft", "in_general": "The crystal is relaxed with density functional theory in a plane-wave PAW code, using LDA, the local density approximation, with spin. DFT starts from a learned potential's guess (PET-MAD or PET-OMat) where that lies near the starting structure, and from the starting structure too where the guess goes far. A few collinear magnetic orders are tried wherever a moment survives, and the relaxation keeps the starting symmetry unless such an order lowers it. All this is at 0 K, for perfectly ordered crystals, without zero-point energy, spin–orbit coupling, a Hubbard U or long-range dispersion forces.", "caveats": ["Its PAW files were made for PBE, and in tests two programs' LDA formation energies typically differed by 0.01 eV per atom, and by 0.02 in oxides."]}, "structure": {"cell": {"a": 9.746, "b": 9.288, "c": 5.232, "beta": 110.15}, "sites": [["Mn", "4e", 0, 0.115, 0.25], ["Mn", "4e", 0, 0.7717, 0.25], ["Si", "8f", 0.1951, 0.4178, 0.2335], ["O", "8f", 0.124, 0.2628, 0.1287], ["O", "8f", 0.1268, 0.0793, 0.6521], ["O", "8f", 0.14, 0.4697, 0.4789]], "relaxed_in": "LDA", "starting_structure": "a measured one from the Crystallography Open Database", "before_relaxation": {"space_group": "P2_1/c", "cell": {"a": 9.627, "b": 9.179, "c": 5.298, "beta": 103.29}, "sites": [["Mn", "4e", 0.2465, 0.0181, 0.4757], ["Mn", "4e", 0.249, 0.6507, 0.4809], ["Si", "4e", 0.0498, 0.1646, 0.805], ["Si", "4e", 0.4569, 0.1615, 0.2431], ["O", "4e", 0.1017, 0.2106, 0.1166], ["O", "4e", 0.1226, 0.659, 0.768], ["O", "4e", 0.1294, 0.0185, 0.7544], ["O", "4e", 0.3709, 0.6587, 0.1921], ["O", "4e", 0.3794, 0.0058, 0.2156], ["O", "4e", 0.3976, 0.2367, 0.4846]]}}, "values": {"volume_Å3_per_atom": 11.12, "density_g_per_cm3": 3.91, "formation_energy_eV_per_atom": -2.366, "band_gap_eV": 1.57, "least_direct_gap_eV": 1.57, "magnetic_order": "antiferromagnetic", "net_spin_moment_μB_per_formula_unit": 0.0, "largest_atomic_spin_moment_μB": 3.91}, "measured": ["The calculation began from the structure of COD 1544671 (Tokonami et al., Mineralogical Journal 9, 424, 1979)."], "notes_on_the_results": {"notes": ["Relaxed MnSiO₃: space group C2/c, 20 atoms in the primitive cell, 11.12 Å³ per atom, 3.91 g/cm³", "The crystal began in space group P2_1/c with 40 atoms in the primitive cell, and ended within 0.03 Å of this higher symmetry.", "Neighbours: Mn1 has 6 O (4 at 2.07 and 2 at 2.34 Å) [MnO₆ octahedron, uneven bonds, angles 79 to 102°]. Mn2 has 4 O (2 at 1.96 and 2 at 2.03 Å) [MnO₄, with angles of 94, 99 and 161°]. Si has 4 O (1 at 1.61 and 3 at 1.63 Å) [SiO₄ tetrahedron, angles 107 to 115°]. O1 has 1 Si at 1.61 Å and 2 Mn at 1.96 and 2.07 Å. O2 has 1 Si at 1.63 Å and 3 Mn (1 at 2.03, 1 at 2.07 and 1 at 2.34 Å). O3 has 2 Si at 1.63 Å (137° apart). The shortest Mn–Mn distance is 2.82 Å, Si–Si 3.03 Å and Mn–Si 3.13 Å.", "DFT ends in this structure both from the starting structure and from a learned potential's guess.", "Formation energy: −2.366 eV per atom, from α-Mn (space group I-43m), Si (space group Fd-3m) and O₂ molecules.", "Magnetism: antiferromagnetic, with no net moment. Spins are opposed in all of the Mn1–Mn2 pairs at 2.82 Å and in all at 3.19 Å. The moments within atomic spheres, whose radii are about 0.4 of each atom's shortest bond and so grow with it, are Mn2 ±3.70, Mn1 ±3.91 μB.", "This is the lowest state found from 64 collinear starts. On one structure close to the final one, rougher runs with fewer k-points give the states these energies in meV per Mn, by the share of pairs that are opposed: this order (all of Mn1–Mn2 at 2.82 Å, all at 3.19 Å and all of Mn2–Mn2 at 4.69 Å), −181; all of Mn1–Mn2 at 2.82 Å, all at 3.19 Å and half of Mn2–Mn2 at 4.69 Å, −180; all of Mn1–Mn2 at 2.82 Å, all at 3.19 Å and none of Mn2–Mn2 at 4.69 Å, −180; parallel, 0. With each relaxed and with the full k-points, this state lies 108 meV per Mn below parallel spins. The list leaves out further states, from −172 up.", "Band gap (LDA): 1.57 eV, direct. That is in the zone of the magnetic cell, which is twice as large as the crystal's primitive cell and folds its bands."]}, "run_times": {"this_calculation": ["The learned potential PET-OMat, first guess at the structure, which DFT may not use (40 atoms): 13 s on 4 vCPUs (Intel Xeon).", "LDA single point, 57 runs (spin-polarised): from 6 s (40 atoms, 16 k-points, light settings) to 32 s (80 atoms, 24 k-points, light settings) on 16 vCPUs, summing to 12 min.", "LDA single point, 12 runs (40 atoms, 16 k-points, spin-polarised, light settings): 12 to 22 s each on 4 vCPUs (AMD EPYC), summing to 3.5 min.", "LDA relaxation, 8 runs (40 atoms, spin-polarised): from 10 s (16 k-points, 6 steps) to 48 s (24 k-points, 9 steps) on 16 vCPUs, summing to 3.1 min.", "LDA single point with band energies, 2 runs (40 atoms, 84 k-points, spin-polarised): 55 s (bands at 21 k-points) and 66 s (bands at 67 k-points) on 16 vCPUs (AMD EPYC).", "Together these used 4.7 vCPU-hours."]}}